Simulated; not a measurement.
{"formula": "C20H22N2O", "space_group": "P1", "property": "orbital make-up of the electronic states", "method": {"name": "r²SCAN+rVV10, with Löwdin's projections of the states", "program": "our DFT code", "known_error": "In our tests on 61 crystals, our DFT code and VASP agreed within 0.05 eV on a centre and 1 point on a share nine times in ten, but another choice of orbitals often changes a share by 10 to 60% of itself, and typically moves a centre by 0.1 eV, or by 0.3 for an early metal's d and 0.7 for a metal's p."}, "notes": ["Our DFT code projects the states on free atoms' orbitals, made orthogonal by Löwdin's method, and our own script averages over energy, so counts and shares are approximate.", "A shell's centre is the mean energy of the middle 80% of its filled states, over all its element's atoms, and its marks are the means around their 10% and 90% points. Its count includes its share of the bonds, so a formally empty shell has one too.", "Energies are from the valence-band top, and states are counted down to −12 eV. A shell may have gaps between its marks, so its centre is a mean and needn't be a level. Weight in a distant band can pull a mark far out, and the centre too.", "The shares of the highest filled and the lowest empty state are means over any states that are degenerate with them. Those within 0.3 eV can differ, since a flatter band nearby can outweigh that state.", "The rest of the states lies in shells that aren't named, such as most elements' outer s, or in no orbital, as between the atoms.", "The remaining notes are on the crystal's structure and ground state.", "In a crystal of molecules, the gap in r²SCAN+rVV10 was typically 35 to 45% narrower than by G₀W₀ in our tests."], "caution": "Some of these results are doubtful; see the notes after them.", "structure": {"cell": {"a": 5.823, "b": 6.422, "c": 11.841, "alpha": 80.54, "beta": 80.07, "gamma": 69.21}, "sites": [["C", "1a", 0, 0, 0], ["C", "1a", 0.0271, 0.4253, 0.3346], ["C", "1a", 0.0981, 0.2697, 0.4297], ["C", "1a", 0.1302, 0.7636, 0.7685], ["C", "1a", 0.1901, 0.5872, 0.7017], ["C", "1a", 0.2745, 0.9019, 0.7467], ["C", "1a", 0.3936, 0.5465, 0.6172], ["C", "1a", 0.4777, 0.862, 0.6616], ["C", "1a", 0.5395, 0.683, 0.5972], ["C", "1a", 0.541, 0.3498, 0.9655], ["C", "1a", 0.5976, 0.8314, 0.2183], ["C", "1a", 0.6831, 0.1975, 0.8733], ["C", "1a", 0.707, 0.2795, 0.3218], ["C", "1a", 0.7106, 0.3707, 0.042], ["C", "1a", 0.7567, 0.605, 0.1772], ["C", "1a", 0.78, 0.1221, 0.4159], ["C", "1a", 0.8306, 0.4315, 0.2798], ["C", "1a", 0.9359, 0.2053, 0.0504], ["C", "1a", 0.9223, 0.7891, 0.8671], ["C", "1a", 0.9755, 0.1163, 0.4706], ["H", "1a", 0.0569, 0.2046, 0.1103], ["H", "1a", 0.0771, 0.4797, 0.7169], ["H", "1a", 0.1256, 0.5427, 0.3019], ["H", "1a", 0.2515, 0.2659, 0.4712], ["H", "1a", 0.2302, 0.0394, 0.7981], ["H", "1a", 0.4413, 0.4075, 0.5667], ["H", "1a", 0.43, 0.8193, 0.273], ["H", "1a", 0.4035, 0.2835, 0.0192], ["H", "1a", 0.4374, 0.5153, 0.926], ["H", "1a", 0.457, 0.6668, 0.0825], ["H", "1a", 0.5444, 0.9569, 0.1447], ["H", "1a", 0.5894, 0.9703, 0.6466], ["H", "1a", 0.5563, 0.2812, 0.2788], ["H", "1a", 0.5547, 0.156, 0.8313], ["H", "1a", 0.6996, 0.6481, 0.532], ["H", "1a", 0.7026, 0.886, 0.2678], ["H", "1a", 0.6839, 0.0027, 0.4459], ["H", "1a", 0.7835, 0.2848, 0.8063], ["H", "1a", 0.7569, 0.7838, 0.8374], ["H", "1a", 0.9277, 0.6221, 0.1272], ["H", "1a", 0.98, 0.6443, 0.9316], ["H", "1a", 1.034, -0.0073, 0.5435], ["O", "1a", 0.179, 0.8305, 0.0258], ["N", "1a", 0.6204, 0.5482, 0.1021], ["N", "1a", 0.8533, 0.9898, 0.9234]], "relaxed_in": "r²SCAN+rVV10", "starting_structure": "a measured one from the Crystallography Open Database"}, "values": {"filled_shells": {"C 2p": {"electrons_per_atom": 2.8, "centre_eV": -5.2, "lower_mark_eV": -9.4, "upper_mark_eV": -1.6}, "H 1s": {"electrons_per_atom": 0.7, "centre_eV": -5.91, "lower_mark_eV": -10.0, "upper_mark_eV": -3.3}, "O 2p": {"electrons_per_atom": 4.7, "centre_eV": -3.07, "lower_mark_eV": -7.0, "upper_mark_eV": -0.9}, "N 2p": {"electrons_per_atom": 3.5, "centre_eV": -5.2, "lower_mark_eV": -10.2, "upper_mark_eV": -0.5}}, "shares_within_0.3_eV_of_the_valence_band_top_percent": {"C 2p": 50, "N 2p": 39, "O 2p": 5, "H 1s": 4, "the rest": 3}, "shares_within_0.3_eV_of_the_conduction_band_bottom_percent": {"C 2p": 84, "H 1s": 4, "N 2p": 2, "O 2p": 2, "the rest": 8}, "shares_of_the_highest_filled_state_percent": {"C 2p": 54, "N 2p": 37, "H 1s": 4, "O 2p": 3, "the rest": 2}, "shares_of_the_lowest_empty_state_percent": {"C 2p": 87, "H 1s": 2, "N 2p": 2, "O 2p": 1, "the rest": 8}}, "ground_state": {"method": "r²SCAN+rVV10", "program": "our DFT code", "energy_above_hull_meV_per_atom": 141, "magnetic_order": "none"}, "notes_on_the_results": {"notes": ["What a shell has below the lowest energy that is counted, as in the 2s bands of N, O and F, is left out, so its count can be short. That limit may run through a band here, so the marks and centres of N 2p may depend on it.", "The remaining notes are on the crystal's structure and ground state.", "Its volume ends 7% smaller than in the measured structure from which it began. The calculation leaves out thermal and zero-point expansion."]}, "run_times": {"this_property": ["Our DFT code, r²SCAN+rVV10 single point with density of states (45 atoms, 75 k-points, 500-point k-mesh for the density of states): 1.7 min on 16 vCPUs (AMD EPYC)."]}}